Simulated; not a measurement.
{"material": "amorphous Zr₂Al₂O₇", "nominal_atomic_percent": {"Al": 18.18, "O": 63.64, "Zr": 18.18}, "how_its_cells_were_made": "The learned potential PET-MAD-S 1.6 cooled 6 melts of about 99 atoms (starting temperature 3500 to 3900 K) at 78 to 86 K/ps, with its pressure corrected to DFT's, to 45% of their starting temperature, and then to 300 K in a few ps. VASP, in r²SCAN+rVV10 without spin, then relaxed each glass's atoms and volume at 0 K. Springs kept the hot anions from pairing. So fast a quench leaves more disorder than a real glass has, and the composition may really crystallise or unmix.", "cell": "Number 1 of 6. One cell's values scatter about the glass's.", "atoms_in_the_cell": {"Al": 18, "O": 63, "Zr": 18}, "structure": {"method": "A learned potential's quench, last relaxed in r²SCAN+rVV10 by our DFT code.", "cubic_cell_side_angstrom": 10.592, "positions_angstrom": {"Al": [[1.75, 1.2, 9.84], [8.4, 1.07, 0.83], [6.18, 6.29, 0.55], [10.53, 8.69, 4.64], [2.61, 8.46, 7.94], [3.22, 5.99, 5.58], [5.43, 8.23, 9.29], [7.74, 8.95, 4.19], [6.47, 2.97, 4.0], [1.7, 5.6, 7.65], [1.15, 4.49, 0.13], [2.76, 0.83, 6.94], [4.98, 5.82, 7.95], [7.17, 9.1, 0.84], [6.26, 5.79, 4.96], [10.47, 0.1, 7.22], [9.25, 1.12, 4.67], [9.78, 5.7, 8.49]], "O": [[6.16, 7.5, 4.45], [8.67, 4.34, 8.32], [4.21, 9.4, 4.33], [5.48, 6.46, 9.57], [0.81, 7.02, 4.55], [1.13, 8.32, 8.86], [7.83, 5.28, 5.67], [9.25, 10.19, 3.84], [7.07, 9.89, 5.51], [2.19, 0.69, 2.57], [5.07, 6.29, 1.88], [3.68, 8.71, 9.37], [1.84, 2.95, 10.15], [0.08, 1.87, 3.84], [3.12, 3.2, 3.7], [6.4, 2.99, 5.75], [2.13, 1.36, 5.4], [0.58, 4.55, 3.5], [3.24, 9.75, 6.99], [0.78, 5.22, 9.15], [3.52, 2.19, 7.87], [6.82, 0.24, 0.36], [5.3, 7.78, 7.5], [7.45, 2.08, 7.83], [0.39, 9.59, 6.02], [1.3, 0.81, 8.13], [10.52, 6.1, 6.96], [4.46, 3.49, 0.9], [10.12, 4.31, 0.82], [8.98, 7.75, 4.61], [8.19, 2.47, 4.04], [1.14, 10.35, 0.24], [7.12, 8.85, 9.5], [5.33, 8.6, 0.61], [8.8, 5.26, 2.99], [10.1, 3.82, 5.66], [6.87, 9.27, 2.67], [7.37, 4.99, 0.28], [9.44, 1.33, 6.39], [2.61, 7.02, 6.92], [3.26, 6.2, 3.84], [4.53, 10.48, 1.99], [5.84, 0.01, 7.83], [3.47, 0.97, 10.38], [5.83, 4.58, 3.69], [2.15, 4.65, 6.14], [2.23, 5.26, 1.35], [9.46, 9.93, 8.47], [7.5, 7.36, 1.14], [8.65, 1.67, 9.79], [9.01, 9.85, 0.8], [5.68, 4.13, 8.33], [4.88, 5.62, 6.11], [4.58, 0.93, 5.79], [9.86, 1.69, 1.53], [9.25, 6.9, 9.63], [3.33, 5.14, 8.55], [5.66, 2.16, 9.65], [7.32, 2.5, 1.27], [0.75, 8.92, 3.06], [5.39, 1.88, 3.18], [3.02, 8.2, 1.95], [0.1, 7.24, 1.16]], "Zr": [[3.89, 3.4, 9.47], [7.6, 0.11, 8.84], [7.4, 3.34, 9.7], [8.34, 3.37, 6.5], [5.04, 8.26, 2.79], [5.5, 1.99, 7.25], [3.96, 4.66, 2.52], [3.73, 0.82, 3.88], [1.46, 3.19, 4.87], [5.39, 1.56, 1.09], [9.02, 6.09, 1.12], [10.23, 8.66, 9.99], [5.28, 9.36, 6.15], [9.82, 5.8, 4.98], [0.36, 0.15, 2.33], [1.58, 6.99, 2.64], [9.67, 3.4, 2.68], [3.31, 9.65, 0.55]]}}, "density": {"method": "The volume that VASP's r²SCAN+rVV10 gave after the learned potential's quench.", "known_error": "It was 4% from the measured density (root mean square) in 45 oxide glasses and dense films.", "g_per_cm3": 4.38}, "thermal_conductivity": {"method": "Calculated by the harmonic theory of Allen and Feldman, in r²SCAN+rVV10 without spin, by our plane-wave PAW DFT code. That relaxed the cell's atoms again at its volume, to 0.003 eV/Å, and found its force constants by perturbation theory, at 500 eV and Γ. They were interpolated to 4×4×4 wavevectors, with the long-ranged forces of the Born charges. A mode's diffusivity sums its couplings to the others by the heat flux, and we gave that sum's delta function a Gaussian's standard deviation of 1.3 meV, which is four spacings of the lower half of the modes. The modes have Bose–Einstein statistics, and the structure is frozen at every temperature. Anharmonicity, the long free paths of sound waves, any electrons' heat and a film's interfaces are left out.", "known_error": "It usually reads low, and it failed its check on films. For about 55 bulk oxide glasses at room temperature, it gave a median 0.8 of the measured value, and 0.65 to 1.1 for eight in ten. About a quarter of those were measured as diffusivities, which we multiplied by our own heat capacities. For 19 oxide and nitride films the median was 0.8 too, but that range was 0.5 to 1.6, and it predicted the changes between one laboratory's films no better than assuming none. In–Zn and In–Ga–Zn oxides read 0.45 to 0.75, and no oxide of Hf or Zr could be checked. Other temperatures are nearly unchecked, and the cold values can be much lower still, as Si₃N₄'s was at 100 K.", "at_300_k_w_per_m_k": 1.06, "along_x_y_and_z_at_300_k_w_per_m_k": [1.04, 1.07, 1.07], "by_temperature_w_per_m_k": {"100 K": 0.455, "150 K": 0.68, "200 K": 0.849, "250 K": 0.971, "300 K": 1.06, "400 K": 1.17, "500 K": 1.24, "600 K": 1.28}}, "dielectric_response": {"method": "Perturbation theory in r²SCAN+rVV10 by our DFT code, on a shifted 2×2×2 mesh, with the ions' part from the harmonic modes at Γ. One soft mode can dominate that part in a cell.", "known_error": "These weren't themselves checked against measurements. In 356 oxide cells both constants were a median 2% above those of a method in VASP, whose static constant erred by about 25% against measured oxides. That one was 1.6 to 1.8 times too high for five of nine films with much La or Zr, and only 0.4 to 0.6 of the four highest measured constants, those of Nb₂O₅, SrTa₂O₆, LaLuO₃ and a bismuth borate.", "electronic_dielectric_constant": 3.75, "static_dielectric_constant": 15.7, "mean_born_charges_e": {"Al": 2.97, "O": -2.23, "Zr": 4.85}}, "run_times": ["r²SCAN+rVV10 relaxation, perturbation theory with a field and Allen–Feldman sums in our DFT code (99 atoms): 381 s on 16 vCPUs (AMD EPYC)."]}